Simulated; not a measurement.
{"formula": "Sc4AuGeC2", "space_group": "P-6m2", "property": "magnetic ground state among collinear orders", "method": {"name": "r²SCAN", "program": "dft", "known_error": "On metals with no moment on V to Ni or in an f shell in our tests, it told rightly whether a magnet has a net moment or is an antiferromagnet in 4 of 7, gave moments to 7 of 18 that have no magnetic order, and made weak magnets' moments several times too large. Its competing phases and elements may have used any of our builds. Put on one zero, their energies agreed within 0.13 meV per atom in nine of ten, but about one magnetic run in fifty ended in another state."}, "notes": ["The moments are spins alone, and a site's is that within a sphere whose radius is about 0.4 of its atom's shortest bond.", "A label such as Sc2 counts that element's sites, in the structure's order.", "The values with spin–orbit coupling rest on a further run, with no atom moved and the spins started along c. All the others leave it out.", "The polarisation is averaged over about 0.1 eV."], "caution": "Some of these results are doubtful; see the notes after them.", "values": {"magnetic_order": "ferromagnetic", "kind_of_order_is_decided_in_this_method": false, "net_moment_μB_per_formula_unit": 0.61, "magnetisation_T": 0.053, "site_moments_μB": {"Sc2": 0.08, "Au": 0.03}, "spin_polarisation_at_fermi_level_percent": 40, "with_spin_orbit": {"net_spin_moment_μB_per_formula_unit": 0.54}, "without_it_on_the_same_k_points": {"net_spin_moment_μB_per_formula_unit": 0.59}, "list_of_orders": [{"order": "parallel spins", "energy_meV_per_magnetic_atom": 0}, {"order": "no moments", "energy_meV_per_magnetic_atom": 9.1}]}, "structure": {"cell": {"a": 3.362, "c": 13.641}, "sites": [["Sc", "2g", 0, 0, 0.3386], ["Sc", "2h", "1/3", "2/3", 0.1599], ["Au", "1a", 0, 0, 0], ["Ge", "1d", "1/3", "2/3", 0.5], ["C", "2i", "2/3", "1/3", 0.2466]], "relaxed_in": "r²SCAN", "starting_structure": "a calculated one from the Open Quantum Materials Database"}, "ground_state": {"method": "r²SCAN", "program": "dft", "energy_above_hull_meV_per_atom": 55}, "notes_on_the_results": {"notes": ["By their coarse meshes of k-points, the list's energies can be several meV off.", "The magnetic order is undecided, since a rougher run with opposed spins, which are slight within the atomic spheres, ended near or below parallel spins and wasn't followed up. The values are for the lowest of the other states. DFT often gives a metal weak moments that the real one lacks, so this one's may not be real.", "No state is clearly lower than this one, of those found from six collinear starts. The list's distances and energies, per magnetic atom, are from rougher runs with fewer k-points, on the structure relaxed from parallel spins. With the two compared states relaxed and with the full k-points, the best other state lies 8.3 meV per magnetic atom higher. Most of the moment lies outside the spheres of the atoms that count as magnetic, so these energies aren't couplings between those atoms' spins. One rougher run, whose opposed spins are slight within the atomic spheres, ended 0.1 meV per magnetic atom above parallel spins, and isn't counted among the other states. So parallel spins may lead by less or not at all. The atoms that count as magnetic here are half of the Sc."]}}